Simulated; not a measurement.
{"formula": "Tc(SeO3)2", "space_group": "P2_1/c", "property": "refractive index and optical absorption", "method": {"name": "r²SCAN by independent particles, moved to HSE06's gap, without excitons, local fields, phonons or spin–orbit coupling", "program": "dft", "known_error": "We have no test on magnets, and in our tests on 54 other crystals with direct gaps over 1.2 eV, it missed the refractive index measured below the gap by 3% on average."}, "notes": ["In a magnet one shift for all transitions is crude, and those within an ion's own shell, which colour many such crystals, are missing.", "The onsets share the error of HSE06's gap. In our one test on a magnet of a 4d or 5d metal HSE06's gap was about 2 eV wider than the measured one, and in 44 magnetic insulators of 3d metals it missed by 0.7 eV on average.", "The remaining notes are on the crystal's structure and ground state.", "r²SCAN can choose the wrong magnetic order, or give one to a crystal that really has none."], "caution": "The crystal's structure or ground state is in some doubt; see the notes after the results.", "structure": {"cell": {"a": 5.265, "b": 7.145, "c": 9.184, "beta": 124.1}, "sites": [["Tc", "2a", 0, 0, 0], ["Se", "4e", 0.3115, 0.1748, 0.7991], ["O", "4e", 0.1979, 0.0968, 0.2452], ["O", "4e", 0.303, 0.7123, 0.5928], ["O", "4e", 0.2874, 0.1612, 0.9786]], "relaxed_in": "r²SCAN", "starting_structure": "a guess, made by putting other elements into another crystal's structure, and relaxing or resizing it with learned potentials"}, "values": {"refractive_index_at_long_wavelengths": 1.97, "electronic_permittivity": 3.87, "refractive_index_at_589_nm": 2.03, "refractive_index_at_589_nm_by_polarisation": {"along b": 1.97, "nearly perpendicular to the ab plane": 1.98, "at 4° from a": 2.14}, "birefringence_at_long_wavelengths": 0.137, "birefringence_at_589_nm": 0.169, "abbe_number": 18, "onset_of_direct_absorption_at_1_per_μm_eV": 3.19, "onset_above_band_gap_eV": 0.15, "onset_of_direct_absorption_at_10_per_μm_eV": 3.74, "direct_absorption_at_589_nm_per_μm": 0, "efficiency_of_an_ideal_solar_cell_0.5_μm_thick_by_direct_absorption_percent": 2.9}, "ground_state": {"method": "r²SCAN", "program": "dft", "energy_above_hull_meV_per_atom": 0, "magnetic_order": "antiferromagnetic"}, "notes_on_the_results": {"notes": ["Every transition is moved up by 1.33 eV, which makes the least direct gap 3.07 eV, as in HSE06. The band gap in HSE06 is 3.04 eV, and without phonons nothing is absorbed between the two.", "The transition across r²SCAN's least direct gap is weak: its Kane energy 2|p|²/m is 0.01 eV, as a mean over polarisations. No transition at that point up to 3.0 eV higher has a mean Kane energy of 1 eV.", "Some polarisation reaches 1 per μm at 3.12 eV, and at 3.28 eV all of them do, a spread of 0.15 eV. The first polarisation lies along a and the last at 48° from c, 74° apart.", "Up to 10 eV, the mean ε₂, smoothed by 0.1 eV, has peaks of 1.6 at 3.8 eV, 3.4 at 5.7 eV and 5.0 at 7.5 eV.", "Sunlight (AM1.5G) offers 1.7 mA/cm² above the band gap of 3.04 eV, of which a film 500 nm thick on a mirror, with no reflection at its front, absorbs 1.2. With only the radiative loss of a perfect absorber with that gap, a film's efficiency would be 2.9%.", "The remaining notes are on the crystal's structure and ground state.", "Without a U, the gap in r²SCAN of a compound with moments on an open d shell can be several times too narrow."]}, "run_times": {"this_property": ["HSE06 single point with band energies (36 atoms, 18 k-points, bands at 7 k-points, spin-polarised): 1.8 min on 32 vCPUs (Intel Xeon).", "r²SCAN single point with independent-particle optics (36 atoms, 72 k-points, 303 bands, k·p interpolation between the k-points, spin-polarised): 3.1 min on 16 vCPUs (Intel Xeon).", "r²SCAN single point with independent-particle optics (36 atoms, 72 k-points, 1 k-point for the optics, 73 empty bands, spin-polarised): 2.4 min on 16 vCPUs (Intel Xeon).", "Together these used 2.4 vCPU-hours."]}}